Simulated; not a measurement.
{"fragment": "NH2", "formula": "H2N", "covered_by": "F*, 12 in the cell, or 10.7 a nm²", "face": "Mo(110)", "about": "Part of a network of reactions for the thermal atomic layer deposition of Mo on itself. The slab was cut from the crystal at rev-vdW-DF2's lattice (a = 3.149 Å), and is 6.7 Å thick, with its lowest 50% of atoms held. In rev-vdW-DF2's tests of this slab with Cl, CO and an adatom, a finer k-mesh than the energies' moved an energy of adsorption by up to 0.03 eV (1.5%), a wider cell (where the site was the same) by 0.02 eV (0.8%), and more held layers by 0.02 eV (0.9%), where the percentages are of those energies' mean size. ", "method": "Plane-wave PAW DFT in our DFT code. rev-vdW-DF2 made the structures and vibrations, from starts that learned potentials proposed, and r²SCAN+rVV10, optB88-vdW and RPBE are single points on those structures. optB88-vdW is close kin to rev-vdW-DF2, so their agreement shows little. RPBE has no dispersion, so it binds large fragments too weakly, to the slab and to each other. A star marks what is adsorbed. Energies are electronic, with no zero-point energy unless they say so. PET-MAD ran with D3 dispersion. The slab is Mo64, with its lowest 32 atoms held, in a cell of 1.12 nm² by 22.5 Å, with a dipole correction. Its k-mesh is 2×2 shifted for structures and 3×3 for energies, which are extrapolated from a Gaussian smearing of 0.2 eV. Each energy had a search for lower electronic states. rev-vdW-DF2's also tested for a magnet, and the other methods have spin only where it found one. In a bond or a structure the slab's atoms are marked (s) and the layer's (l), and z is from the slab's highest atom under the layer alone. Atoms count as bonded within 1.22 times the sum of their covalent radii plus 0.1 Å, and hollows of different stacking aren't told apart. Wavenumbers are with the slab held still, so by the reduced mass the stretch of a bond to one of its atoms is too low, by up to about half where that atom is much the lighter. The layer is held still too, so the stretch of a heavy atom's bond to one of its light atoms can be several times too low. The layer's copies are spectators, and whatever the equation names is added to them. Every structure has that same count, which stay whole on the slab but are arranged anew, and its energy is taken against the layer alone, as its own search arranged it, which needn't be the lowest way. What is added can squeeze the spectators into the rest of a small cell, which can cost more than on a wide face at this coverage. Only a metal atom that is added, bare or in a complex, may bond to spectators, and not if one of its ligands is their like. Any other bond to one counts as another species, and so as another step. Whether such a layer would form, or last at a process's temperature, isn't tested here.", "the_layer_alone_in_rev-vdW-DF2": {"copies_by_their_bonds": {"F to 3 Mo": 8, "F to 2 Mo": 4}}, "known_errors": ["Against 9 binding energies of H, O and small molecules on Ru, Rh and Ir, derived from measurements, the mean absolute error was 0.33 eV (29% of the mean size) in rev-vdW-DF2, 0.49 (43%) in r²SCAN+rVV10, 0.33 (29%) in optB88-vdW and 0.29 (25%) in RPBE. In rev-vdW-DF2, all of them were too strong. RPBE's error is mostly that of NH₃ and two alkanes, which it binds too weakly or not at all. In rev-vdW-DF2, 7 differences between them of over 0.2 eV (0.61 on average) were 25% off, and 100% had the right sign. So rev-vdW-DF2 missed our pass mark (0.2 eV and 25%, with differences under 50% off and 85% right in sign). Trends between faces are barely tested. No measured case had a halogen, a precursor or a large ligand, or was on Mo or a compound.", "That check is of clean faces. Among spectators only two values were checked, water's binding among O on Ru and CO's barrier to burning among O on Rh (with 0.44 of a layer, against the measured 0.5), and the mean absolute error was 0.18 eV (20% of the mean size) in rev-vdW-DF2, 0.33 (37%) in r²SCAN+rVV10, 0.18 (21%) in optB88-vdW and 0.27 (30%) in RPBE. These are too few for a pass.", "A lower arrangement may exist. A fragment that is no step's reactant has seldom had such a start.", "Of 161 random states and tops on covered faces, a search twice as long from another seed found one lower by over 0.1 eV for 29 (18%), by 1.12 eV at most, and only a higher one for 25. It found one for 1 of the 2 that had none.", "In 14 random cases with no spin in the narrower cells, VASP's r²SCAN+rVV10 gave the saddles' heights over their two ends within 0.008 eV of this program's on average (1.0% of their mean size), and 0.04 eV at worst."], "search": "The learned potential PET-MAD relaxed 56 starts, and then 32 changes to the lowest. Another learned potential relaxed the lowest again. DFT relaxed 5 of the proposed structures.", "reaction": "NH3(g) → NH2* + 0.5 H2(g)", "its_energy_eV": {"covered": {"rev-vdW-DF2": -1.16, "r²SCAN+rVV10": -1.26, "optB88-vdW": -1.19, "RPBE": -0.56, "range": "0.70 eV, 67% of their mean size (0.10 eV without RPBE)", "signs": "agree"}, "clean": {"rev-vdW-DF2": -1.24, "r²SCAN+rVV10": -1.3, "optB88-vdW": -1.27, "RPBE": -0.73}}, "rise_from_the_clean_face_eV": {"rev-vdW-DF2": 0.08, "r²SCAN+rVV10": 0.04, "optB88-vdW": 0.07, "RPBE": 0.18, "range": "0.14 eV, of values near zero (0.04 eV without RPBE)", "signs": "agree"}, "in_rev-vdW-DF2": {"bonded": "N to 2 Mo", "bonded_on_the_clean_face": "N to 2 Mo", "bonds_to_the_slab_Å": {"N1–Mo(s)": [2.13, 2.15]}, "own_bonds_Å": {"N1–H2": 1.03, "N1–H3": 1.02}, "bader_charge_e": -0.39, "bader_charges_e": {"N1": -1.16, "H2": 0.4, "H3": 0.38}, "work_function_eV": {"the_layer_alone": 5.59, "with_it": 5.25}, "wavenumbers_cm-1": "227 354 510 656 676 760 1516 3324 3415", "to_the_nearest_spectators_Å": ["H2–F(l) 2.11", "H3–F(l) 2.75", "N1–F(l) 2.82"], "structure_Å": "N1 0.00 0.00 1.75; H2 -0.06 0.84 2.34; H3 0.04 -0.81 2.38; Mo(s) -1.26 0.03 0.02; Mo(s) 1.38 0.07 0.14; F(l) -0.91 2.64 1.61; F(l) 0.73 -3.28 1.41; F(l) 1.77 2.16 1.36"}, "run_times": ["a search for a fragment's layers with the learned potential PET-MAD (90 atoms): 5,253 s on 16 vCPUs (AMD EPYC).", "anneals by molecular dynamics, and relaxations with a learned potential, and not DFT (76 atoms): 202 s on one shared H100.", "relaxations with a learned potential, and not DFT, 2 runs (76 to 79 atoms): 2 to 3 s each on one shared H100.", "rev-vdW-DF2 relaxation of a slab in our DFT code, 10 runs (76 to 79 atoms): 44 to 267 s each on 16 vCPUs (AMD EPYC, Intel Xeon).", "rev-vdW-DF2 single point on a slab in our DFT code, with a search for lower electronic states, 3 runs (76 to 79 atoms): 23 to 1,449 s each on 16 vCPUs (AMD EPYC, Intel Xeon).", "a search for a fragment's poses with the learned potential PET-MAD (67 atoms): 61 s on 16 vCPUs (AMD EPYC).", "a search for a fragment's poses among spectators with the learned potential PET-MAD (79 atoms): 172 s on 16 vCPUs (AMD EPYC).", "r²SCAN+rVV10 single point on a slab in our DFT code, with a search for lower electronic states, 2 runs (76 to 79 atoms): 135 to 183 s each on 16 vCPUs (AMD EPYC, Intel Xeon).", "optB88-vdW single point on a slab in our DFT code, with a search for lower electronic states, 2 runs (76 to 79 atoms): 45 to 61 s each on 16 vCPUs (AMD EPYC).", "RPBE single point on a slab in our DFT code, with a search for lower electronic states, 2 runs (76 to 79 atoms): 31 to 37 s each on 16 vCPUs (AMD EPYC).", "rev-vdW-DF2 force constants of an adsorbate by finite differences in our DFT code (79 atoms): 630 s on 16 vCPUs (Intel Xeon)."]}